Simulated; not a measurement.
{"formula": "CaI2·6H2O", "space_group": "P321", "property": "refractive index and optical absorption", "method": {"name": "r²SCAN+rVV10 by independent particles, moved to HSE06's gap, without excitons, local fields, phonons or spin–orbit coupling", "program": "dft", "known_error": "In our tests on 54 crystals with direct gaps over 1.2 eV, it missed the refractive index measured below the gap by 3% on average, while Abbe numbers were about a quarter too high, and absorption near the edge was often only half the measured."}, "notes": ["Local fields would lower the index and the absorption most for light polarised perpendicular to its chains. If p, d or f levels of I form a band edge, spin–orbit coupling mixes them, which can shrink the spread between polarisations.", "The remaining notes are on the crystal's structure and ground state.", "The gap in r²SCAN+rVV10 is typically 20 to 30% too narrow, by our tests."], "caution": "Some of these results are doubtful; see the notes after them.", "structure": {"cell": {"a": 8.418, "c": 4.054}, "sites": [["Ca", "1a", 0, 0, 0], ["O", "3e", 0.2859, 0, 0], ["O", "3f", 0.8067, 0, 0.5], ["H", "6g", 0.092, 0.4023, 0.0955], ["H", "6g", 0.1043, 0.7874, 0.5293], ["I", "2d", "1/3", "2/3", 0.4522]], "relaxed_in": "r²SCAN+rVV10", "starting_structure": "a guess, made by putting other elements into another crystal's structure, and relaxing or resizing it with learned potentials"}, "values": {"refractive_index_at_long_wavelengths": 1.7, "electronic_permittivity": 2.9, "refractive_index_at_589_nm": 1.73, "refractive_index_at_589_nm_by_polarisation": {"across c": 1.75, "along c": 1.7}, "birefringence_at_long_wavelengths": 0.054, "birefringence_at_589_nm": 0.055, "abbe_number": 33, "onset_of_direct_absorption_at_1_per_μm_eV": 4.52, "onset_above_band_gap_eV": 0.18, "onset_of_direct_absorption_at_10_per_μm_eV": 6.07, "direct_absorption_at_589_nm_per_μm": 0, "efficiency_of_an_ideal_solar_cell_0.5_μm_thick_by_direct_absorption_percent": 0.0}, "ground_state": {"method": "r²SCAN+rVV10", "program": "dft", "energy_above_hull_meV_per_atom": 0, "magnetic_order": "none"}, "notes_on_the_results": {"notes": ["Every transition is moved up by 0.66 eV, which makes the least direct gap 4.34 eV, as in HSE06. That is also its band gap.", "The transition across r²SCAN+rVV10's least direct gap, at Γ, is allowed: its Kane energy 2|p|²/m is 1.33 eV, as a mean over polarisations (0.00 across c and 4.0 along c).", "Some polarisation reaches 1 per μm at 4.36 eV, and at 5.61 eV all of them do, a spread of 1.24 eV. By axis, it is first reached at 5.61 eV across c and 4.36 eV along c.", "Up to 11 eV, the mean ε₂, smoothed by 0.1 eV, has peaks of 5.5 at 7.8 eV and 4.1 at 9.9 eV.", "Spin–orbit coupling, which is left out, narrows the least direct gap by 0.11 eV, and may move the onsets by as much.", "The onsets share the error of HSE06's gap. In our tests on crystals other than halides to which it gave 4 to 6 eV, HSE06 missed 14 measured band gaps by 0.4 eV on average, nearly always too narrow, and 28 edges of absorption by as much, either way."]}, "run_times": {"this_property": ["HSE06 single point with band energies (21 atoms, 36 k-points, bands at 1 k-point): 19 s on 16 vCPUs (Intel Xeon).", "r²SCAN+rVV10 single point with independent-particle optics (21 atoms, 84 k-points, 108 bands, k·p interpolation between the k-points): 34 s on 4 vCPUs (AMD EPYC).", "r²SCAN+rVV10 single point with independent-particle optics (21 atoms, 84 k-points, 1 k-point for the optics, 40 empty bands): 33 s on 4 vCPUs (Intel Xeon).", "Together these used 9.5 vCPU-minutes."]}}